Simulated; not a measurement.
{"formula": "Ca4Al6O12(SO4)", "space_group": "I-43m", "property": "spin–orbit splittings at the band edges", "method": {"name": "r²SCAN with spin–orbit coupling", "program": "dft", "known_error": "In our tests on 11 semiconductors with no atom heavier than tellurium, r²SCAN's split-off energies were typically 5% under the measured ones (in Carrier and Wei, arXiv:cond-mat/0403409), while its gaps are usually too narrow, and its spin splittings have had only one test against measurement (Sakano et al., arXiv:1205.3005)."}, "notes": ["The bands, and so the gap, were made self-consistent with spin–orbit coupling, with no atom moved.", "The remaining notes are on the crystal's structure and ground state.", "The gap in r²SCAN is typically 20 to 30% too narrow, by our tests."], "structure": {"cell": {"a": 9.083}, "sites": [["Ca", "8c", 0.1873, 0.1873, 0.1873], ["Al", "12d", 0.25, 0.5, 0], ["S", "2a", 0, 0, 0], ["O", "8c", 0.4058, 0.4058, 0.4058], ["O", "24g", 0.1463, 0.1463, 0.4289]], "relaxed_in": "r²SCAN", "starting_structure": "a calculated one from the Materials Project"}, "values": {"r²SCAN_gap_without_the_coupling_eV": 5.41, "r²SCAN_gap_with_the_coupling_eV": 5.4, "valence_top_at": "H", "conduction_bottom_at": "Γ", "valence_split_off_energy_eV": 0.014, "valence_spin_splitting_meV": 0, "conduction_spin_splitting_meV": 0, "conduction_spin_splitting_coefficient_α_eV_Å": "under 0.05"}, "ground_state": {"method": "r²SCAN", "program": "dft", "energy_above_hull_meV_per_atom": 37, "magnetic_order": "none"}, "notes_on_the_results": {"notes": ["Without the coupling, the valence edge at H is a threefold level. With it, the edge there is fourfold, counting spins, and a twofold level lies 14 meV lower, which is the split-off energy.", "Without the coupling, the conduction edge isn't a threefold level that lies clear of the other bands, so it gets no split-off energy.", "Spins at the valence edge: the band's two branches lie within 1 meV of each other. At H the level is fourfold, or nearly, so no one linear coefficient describes it.", "Spins at the conduction edge: the band's two branches lie within 1 meV of each other. Near Γ they have no splitting that is linear in k, or one with a coefficient under 0.05 eV Å.", "The remaining notes are on the crystal's structure and ground state.", "Another structure of this formula, one from the Materials Project in space group Aem2, lies 28 meV per atom below the crystal."]}, "run_times": {"this_property": ["r²SCAN+SOC single point with band energies (27 atoms, 3×3×3 k-mesh, with a search for the band edges over many further k-points): 49 s on 16 vCPUs (AMD EPYC)."]}}